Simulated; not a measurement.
{"material": "Fm-3m TiC(100) on I4₁/amd Mo₂N(001)", "family": "joints between two conductors", "design": {"substrate": "Mo2N", "film": "TiC", "fit": 1}, "method": "One abrupt interface between two stoichiometric slabs in vacuum, at 0 K, with the film strained to the substrate. Indices are on the axes of each space group's standard setting. Each crystal was relaxed beforehand in r²SCAN+rVV10 in VASP. The learned potential PET-MAD ranked its faces and endings, and with D3 chose the arrangement, and but for magnetic metals and some other magnets set the film's thinning and inner displacements and each slab's far face, which DFT holds as they are. r²SCAN+rVV10 in our DFT code (PAW, 480 eV, dipole correction) relaxed up to 6 Å on each side of the interface, and the same atoms of each slab alone, for up to three pairs of endings. The values are those of the pair with the highest work of separation less the cost of its two cuts, which is the potential's less what the bare slabs gain in DFT.", "check_against_measurements": {"summary": "The works were compared with published values for 30 pairs. The 6 pairs of solid elements, whose values rest on estimated surface energies, were 0.27 J/m² off (root mean square), but the 24 of a metal on a carbide, nitride or boride, mostly measured as liquid drops and then raised by 28% (the median by which the solid metals' calculated surface energies exceed their liquids' measured surface tensions), were 1.3 J/m² too high on average, and their differences hardly beat predicting none (1.15 against 1.26 J/m²). The work functions of 41 faces, nearly all of elements, were 0.31 eV off, and 0.11 eV too low on average. Works between other compounds, and the distance, are unchecked. About a fifth of the library was added after this comparison: most of its magnets, ordered alloys and semimetals, every crystal of over 24 atoms, and those with Pr, Nd or a noble gas.", "properties": {"work of separation": {"bar": "missed, with an error in a change of 1.18 J/m², against a bar of 0.45 and 1.44 for predicting no change", "least_change_taken_as_resolved": "1.45 J/m²"}, "contact potential": {"bar": "missed, with an error in a change of 0.41 eV, against a bar of 0.30 and 0.82 for predicting no change", "least_change_taken_as_resolved": "0.45 eV"}}}, "warnings": ["Nothing tests how far the two crystals would react in time, or whether this interface could be grown. Other faces, endings or oxygen contents can give very different values."], "substrate": {"formula": "Mo2N", "space_group": "I4_1/amd", "lattice_lengths_A": [4.255, 4.255, 7.913], "face": "(001)", "cells_in_the_ending": 1, "outer_planes_before_relaxing": "Mo₂N, Mo₂N at 2.1 Å", "on_the_relaxed_bare_face": "each element's outermost atom lies at a depth of 0.0 Å for N and 0.3 Å for Mo", "bare_work_function_eV": 3.76}, "film": {"formula": "TiC", "space_group": "Fm-3m", "lattice_lengths_A": [4.326, 4.326, 4.326], "face": "(100)", "cells_in_the_ending": 1, "outer_planes_before_relaxing": "TiC, TiC at 2.2 Å", "on_the_relaxed_bare_face": "each element's outermost atom lies at a depth of 0.0 Å for C and 0.1 Å for Ti", "note": "The lattice lengths are the unstrained crystal's, and the bare levels the strained film's.", "bare_work_function_eV": 4.6}, "fit": "2 cells of TiC(100) on 1 of Mo₂N(001), with [010] along [100], in 18.1 Å² and 42 atoms; the film is strained by −1.6% and −1.6% in the plane and +1.0% along its normal", "values": {"work_of_separation_J_per_m2": 4.73, "shortest_distance_across_A": 2.08, "contact_potential_eV": 0.84}, "standard_errors": {}, "definitions": {"work_of_separation_J_per_m2": "The energy to part the interface into two relaxed slabs, with the film still strained.", "shortest_distance_across_A": "The shortest distance between an atom of the substrate and one of the film.", "contact_potential_eV": "The film's work function less the substrate's, on the bare faces that join."}, "search": ["the learned potential PET-MAD, with D3's dispersion, relaxed 32 placings, and has a work of separation of 5.17 J/m² for this one", "Mo₂N ends, before relaxing and in one cell of its face, in Mo₂N, Mo₂N at 2.1 Å", "TiC ends, before relaxing and in one cell of its face, in TiC, TiC at 2.2 Å"], "other_endings": [], "bonding": "shortest distance across 2.08 Å (C–Mo, the film's atom first); contacts within 1.17 times their covalent radii and 0.7 Å of both atoms' shortest: C–Mo 11.0 per nm² at 2.08–2.11 Å, Ti–N 5.5 per nm² at 2.15 Å", "structure": {"cell_A": [[4.255, 0.0, 0.0], [0.0, 4.255, 0.0], [0.0, 0.0, 38.4]], "symbols": "Mo N Mo Mo N Mo Mo N Mo Mo N Mo Mo N Mo Mo N Mo Ti C Ti C Ti C Ti C Ti C Ti C Ti C Ti C Ti C Ti C Ti C Ti C", "substrate_atoms": 18, "positions_from_the_learned_potential_A": [[2.1, 2.26, 7.94], [4.23, 2.05, 7.65], [4.24, 4.22, 7.99], [2.1, 0.01, 9.7], [2.09, 2.11, 9.94], [4.23, 2.08, 9.82], [4.22, 0.02, 11.74], [2.08, 0.0, 11.82], [2.14, 2.13, 12.01], [4.23, 2.13, 13.61], [0.06, 4.25, 13.84], [2.2, 4.25, 13.9], [2.16, 2.13, 15.76], [0.04, 2.12, 15.64], [0.17, 4.25, 15.97], [2.26, 4.25, 17.74], [2.39, 2.12, 17.79], [0.25, 2.13, 17.77], [2.32, 4.25, 30.65], [2.32, 2.13, 30.75], [2.32, 2.13, 28.54], [2.32, 4.25, 28.56], [2.32, 4.25, 26.38], [2.32, 2.13, 26.39], [2.32, 2.13, 24.21], [2.32, 4.25, 24.2], [2.32, 0.0, 22.03], [2.32, 2.13, 22.03], [2.32, 2.13, 19.91], [2.32, 4.25, 19.83], [0.2, 2.13, 30.65], [0.2, 4.25, 30.75], [0.2, 4.25, 28.54], [0.2, 2.13, 28.56], [0.2, 2.13, 26.38], [0.2, 4.25, 26.39], [0.2, 4.25, 24.21], [0.2, 2.13, 24.21], [0.2, 2.13, 22.04], [0.2, 4.25, 22.02], [0.2, 0.0, 19.93], [0.2, 2.13, 19.86]], "relaxed_positions_A": [[2.1, 2.26, 7.94], [4.23, 2.05, 7.65], [4.24, 4.22, 7.99], [2.1, 0.01, 9.7], [2.09, 2.11, 9.94], [4.23, 2.08, 9.82], [4.22, 0.02, 11.74], [2.08, 0.0, 11.82], [2.14, 2.13, 12.01], [4.26, 2.13, 13.64], [0.03, 4.25, 13.85], [2.17, 4.25, 13.92], [2.15, 2.13, 15.73], [0.02, 2.12, 15.67], [0.05, 4.25, 15.97], [2.18, 4.25, 17.75], [2.17, 2.12, 17.79], [0.05, 2.12, 17.81], [2.18, 4.25, 30.68], [2.18, 2.12, 30.79], [2.18, 2.12, 28.58], [2.18, 4.25, 28.6], [2.18, 4.25, 26.42], [2.18, 2.12, 26.43], [2.18, 2.12, 24.25], [2.18, 4.25, 24.25], [2.18, -0.01, 22.1], [2.18, 2.12, 22.08], [2.18, 2.12, 19.94], [2.18, 4.25, 19.87], [0.05, 2.12, 30.68], [0.05, 4.25, 30.79], [0.05, 4.25, 28.58], [0.05, 2.12, 28.6], [0.05, 2.12, 26.42], [0.05, 4.25, 26.43], [0.05, 4.25, 24.26], [0.05, 2.12, 24.25], [0.05, 2.12, 22.1], [0.05, 4.25, 22.06], [0.05, -0.01, 19.99], [0.05, 2.12, 19.89]], "largest_force_eV_per_A": 0.076}, "run_times": ["structure search with the learned potential PET-MAD and D3 (42 atoms): 89 s on 16 vCPUs (AMD EPYC).", "r²SCAN+rVV10 relaxation of a slab in our DFT code, 3 runs (18 to 42 atoms): 24 to 154 s each on 16 vCPUs (AMD EPYC, Intel Xeon).", "r²SCAN+rVV10 single point of a slab in our DFT code, 3 runs (18 to 42 atoms): 10 to 93 s each on 16 vCPUs (AMD EPYC, Intel Xeon)."]}